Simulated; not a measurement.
{"formula": "Sr5As3H", "space_group": "P6_3/mcm", "property": "electric field gradients and quadrupole couplings", "method": {"name": "r²SCAN+rVV10", "program": "dft", "known_error": "In our tests on 74 crystals, 83 quadrupole couplings of various elements lay typically 10% from the measured ones, and within 25% four times in five, though small ones can be far off."}, "notes": ["The gradients are for atoms at rest. Vzz is the tensor's principal value of largest size. A coupling is the size of eQVzz/h, for the isotope's tabulated quadrupole moment Q (Stone, IAEA, INDC(NDS)-0833, 2021). A site's number counts its element's sites in the structure's order.", "Our tests had no ²H."], "caution": "The crystal's structure or ground state is in some doubt; see the notes after the results.", "values": {"sites": {"Sr1": {"Vzz_1e21_V_per_m2": 2.26, "asymmetry": 0.0, "isotope": "87Sr", "quadrupole_coupling_size_MHz": 16.7, "highest_NQR_line_MHz": 2.78}, "Sr2": {"Vzz_1e21_V_per_m2": -7.34, "asymmetry": 0.43, "isotope": "87Sr", "quadrupole_coupling_size_MHz": 54.1, "highest_NQR_line_MHz": 8.88}, "As": {"Vzz_1e21_V_per_m2": 4.38, "asymmetry": 0.63, "Vzz_axis": "along c", "isotope": "75As", "quadrupole_coupling_size_MHz": 33.0, "highest_NQR_line_MHz": 17.5}, "H": {"Vzz_1e21_V_per_m2": 0.046, "asymmetry": 0.0, "isotope": "2H", "quadrupole_coupling_size_MHz": 0.0032, "highest_NQR_line_MHz": 0.0024}}}, "structure": {"cell": {"a": 8.932, "c": 7.053}, "sites": [["Sr", "4d", "1/3", "2/3", 0], ["Sr", "6g", 0.249, 0, 0.25], ["As", "6g", 0.6083, 0, 0.25], ["H", "2b", 0, 0, 0]], "relaxed_in": "r²SCAN+rVV10", "starting_structure": "a measured one from the Crystallography Open Database"}, "ground_state": {"method": "r²SCAN+rVV10", "program": "dft", "energy_above_hull_meV_per_atom": 0, "magnetic_order": "none"}, "notes_on_the_results": {"notes": ["By Löwdin's projections, As's p orbital along the axis of Vzz holds 1.32 electrons, and the two across it 1.36 each on average. These counts move charge from anions to cations, so they compare only between sites with like neighbours, and to about 0.03 electron. In our tests an imbalance of under 0.2 electron followed the gradient poorly.", "The remaining notes are on the crystal's structure and ground state.", "At its size, the gap in r²SCAN+rVV10 is typically 20 to 40% too narrow, by our tests, and can be under half the real one."]}, "run_times": {"this_property": ["r²SCAN+rVV10 single point with electric field gradients (18 atoms, 150 k-points): 11 s on 16 vCPUs (AMD EPYC).", "r²SCAN+rVV10 single point (18 atoms, 150 k-points): 19 s on 16 vCPUs (AMD EPYC).", "Together these used 8.0 vCPU-minutes."]}}